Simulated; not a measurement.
{"formula": "C20H24Cl4N6Zn2", "space_group": "P-1", "property": "relaxed structure and formation energy", "method": {"name": "r²SCAN+rVV10", "program": "dft", "known_error": "On molecular and organic crystals with hydrogen in our tests, none with a Hubbard U, it put 14 formation energies 0.1 eV per atom below their measured enthalpies, and made volumes 5% too small, on average. Its competing phases and elements may have used any of our builds. Put on one zero, their energies agreed within 0.13 meV per atom in nine of ten, but about one magnetic run in fifty ended in another state."}, "notes": ["DFT took every step of the relaxation. No distortion of lower symmetry was looked for, except any that an order of spins or orbitals brings, so the crystal may be unstable against one.", "The hull is built from a list of measured and predicted phases of these elements, in the same method. Most of those were relaxed by a learned potential and then loosely by DFT, which in a few left the potential's cell as it was.", "The formation energy leaves out zero-point energy, which matters with so much hydrogen.", "The cohesive energy is relative to free atoms, and not to free molecules.", "An organic compound can lie far above the hull and still keep, since its bonds change only over high barriers.", "The groups are judged by their atoms' distances, and leave out bonds to metals.", "A label such as N1 counts that element's sites, in the structure's order.", "The formation energy is relative to N₂ molecules, H₂ molecules, hcp Zn, graphite and Cl₂ molecules.", "Our list of phases has no other structure of this formula, so none was compared.", "In a crystal of molecules, the gap in r²SCAN+rVV10 was typically 35 to 45% narrower than by G₀W₀ in our tests."], "structure": {"cell": {"a": 7.204, "b": 9.335, "c": 9.604, "alpha": 108.66, "beta": 91.57, "gamma": 92.08}, "sites": [["N", "2i", 0.0038, 0.3011, 0.1175], ["N", "2i", 0.2578, 0.923, 0.9746], ["N", "2i", 0.4452, 0.8232, 0.2559], ["H", "2i", -0.0103, 0.5422, 0.3622], ["H", "2i", 0.0762, 0.195, 0.7547], ["H", "2i", 0.165, 0.9705, 0.187], ["H", "2i", 0.2248, 0.603, 0.3571], ["H", "2i", 0.1705, 0.431, 0.3904], ["H", "2i", 0.2495, 0.1281, 0.491], ["H", "2i", 0.2997, 0.4238, 0.8444], ["H", "2i", 0.3273, 0.5648, 0.1121], ["H", "2i", 0.3702, 0.3062, 0.5148], ["H", "2i", 0.3922, 0.1146, 0.9522], ["H", "2i", 0.4045, 0.1041, 0.1341], ["H", "2i", 0.4694, 0.1356, 0.4116], ["Zn", "2i", 0.1963, 0.7711, 0.769], ["C", "2i", 0.0113, 0.7774, 0.0278], ["C", "2i", 0.0935, 0.2616, 0.87], ["C", "2i", 0.123, 0.4211, 0.1674], ["C", "2i", 0.1284, 0.5047, 0.328], ["C", "2i", 0.1524, 0.9014, 0.0716], ["C", "2i", 0.2177, 0.3869, 0.9206], ["C", "2i", 0.2332, 0.4661, 0.0694], ["C", "2i", 0.3857, 0.1877, 0.5059], ["C", "2i", 0.407, 0.0383, 0.0172], ["C", "2i", 0.4801, 0.1805, 0.6374], ["Cl", "2i", 0.109, 0.8818, 0.6083], ["Cl", "2i", 0.4077, 0.5987, 0.6994]], "relaxed_in": "r²SCAN+rVV10", "before_relaxation": {"source": "a measured one from the Crystallography Open Database", "space_group": "P-1", "cell": {"a": 7.389, "b": 9.362, "c": 9.761, "alpha": 108.03, "beta": 91.89, "gamma": 93.18}, "sites": [["N", "2i", 0.0005, 0.3031, 0.1187], ["N", "2i", 0.2618, 0.9201, 0.973], ["N", "2i", 0.4452, 0.8242, 0.2619], ["H", "2i", 0.0101, 0.5068, 0.3623], ["H", "2i", 0.0802, 0.2027, 0.7773], ["H", "2i", 0.1707, 0.9634, 0.1648], ["H", "2i", 0.1814, 0.6089, 0.3414], ["H", "2i", 0.211, 0.4554, 0.3761], ["H", "2i", 0.2673, 0.1154, 0.4902], ["H", "2i", 0.2919, 0.4147, 0.8603], ["H", "2i", 0.3187, 0.549, 0.1063], ["H", "2i", 0.3254, 0.2916, 0.5339], ["H", "2i", 0.3969, 0.1105, 0.9628], ["H", "2i", 0.408, 0.0918, 0.1209], ["H", "2i", 0.4478, 0.172, 0.4307], ["Zn", "2i", 0.1974, 0.7698, 0.7687], ["C", "2i", 0.0139, 0.7758, 0.0239], ["C", "2i", 0.0921, 0.2605, 0.8765], ["C", "2i", 0.1217, 0.4216, 0.1673], ["C", "2i", 0.1319, 0.5054, 0.3254], ["C", "2i", 0.1568, 0.8997, 0.0676], ["C", "2i", 0.2178, 0.3852, 0.926], ["C", "2i", 0.233, 0.4649, 0.0713], ["C", "2i", 0.3703, 0.1909, 0.5132], ["C", "2i", 0.4102, 0.0372, 0.0164], ["C", "2i", 0.4744, 0.1817, 0.6383], ["Cl", "2i", 0.1031, 0.8832, 0.6155], ["Cl", "2i", 0.4015, 0.6008, 0.7025]]}}, "values": {"formation_energy_eV_per_atom": -0.195, "energy_above_hull_meV_per_atom": 196, "cohesive_energy_eV_per_atom": 4.62, "band_gap_eV": 2.93, "gap_is_direct": false, "least_direct_gap_eV": 2.96, "density_g_per_cm3": 1.69, "volume_Å3_per_atom": 10.91, "magnetic_order": "none", "covalent_groups_of_non_metals_per_formula_unit": {"C16H18N4": 1, "C2H3N": 2}, "dimensions_of_bonding": 0, "is_polar": false, "nearest_neighbours_Å": {"H–C": 1.08, "N–C": 1.16, "N–Zn": 2.05, "Zn–Cl": 2.2}, "neighbours": {"N1": "2 C at 1.34 and 1.35 Å (120° apart) and 1 Zn at 2.05 Å", "N2": "2 C at 1.28 and 1.45 Å (120° apart) and 1 Zn at 2.05 Å", "N3": "1 C at 1.16 Å", "H1, H2, H3, H4, H5, H6, H7, H8, H9, H10, H11 and H12": "1 C at 1.08 to 1.10 Å", "Zn": "2 N at 2.05 Å and 2 Cl at 2.20 and 2.21 Å [ZnN₂Cl₂, with angles of 81 to 119°]", "C1 and C3": "1 N at 1.34 to 1.35 Å and 2 C at 1.38 to 1.49 Å", "C2, C6 and C7": "1 H at 1.08 Å and 2 C at 1.38 to 1.40 Å (C–C–C 118 to 120°)", "C4 and C8": "3 H at 1.09 Å and 1 C at 1.44 to 1.49 Å", "C5": "1 H at 1.09 Å, 1 N at 1.28 Å and 1 C at 1.46 Å (N–C–C 119°)", "C9": "2 H at 1.09 and 1.10 Å (109° apart), 1 N at 1.45 Å and 1 C at 1.54 Å (N–C–C 109°)", "C10": "1 N at 1.16 Å and 1 C at 1.44 Å (N–C–C 179°)", "Cl1 and Cl2": "1 Zn at 2.20 to 2.21 Å"}, "lowest_mixture_of_other_formulas": [{"formula": "C", "share_of_atoms": 0.33}, {"formula": "Zn(NH3)2Cl2", "space_group": "Ima2", "share_of_atoms": 0.196, "formation_energy_eV_per_atom": -0.771, "structure_is_by_analogy": true}, {"formula": "Zn2(NH3)2(NH2)3Cl", "space_group": "P2_12_12", "share_of_atoms": 0.179, "formation_energy_eV_per_atom": -0.512, "structure_is_from": "OQMD"}, {"formula": "NH4Cl", "space_group": "P-43m", "share_of_atoms": 0.161, "formation_energy_eV_per_atom": -0.706, "structure_is_from": "the Materials Project"}, {"formula": "CH4", "space_group": "I-43m", "share_of_atoms": 0.134, "formation_energy_eV_per_atom": -0.258, "structure_is_from": "the Materials Project"}], "energy_above_that_mixture_meV_per_atom": 196}, "measured": ["Measured at 100 K: a = 7.389 Å, b = 9.362 Å, c = 9.761 Å, α = 108.03°, β = 91.89° and γ = 93.18° (Mondal et al., Chemical communications (Cambridge, England), 2009; COD 7104931). The relaxed volume is 4.6% smaller. In the measured cell, the relaxed fractional coordinates put every atom but H within 0.14 Å of its measured place, and every H within 0.43 Å. A measured place of H is often rough, above all where it was found with X-rays, which hardly see H and put it too near the atom that it is bonded to."], "notes_on_the_results": {"notes": ["The strongest bonds, judged by their lengths, form separate Zn₂C₁₆N₄H₁₈Cl₄ and C₂H₃N groups, and the shortest contact between those is H–H at 2.40 Å. Between atoms other than H it is N–C at 2.97 Å.", "No moments survive from a start with parallel spins.", "The band gap is indirect, from the zone-boundary point k = (0.5, −0.5, 0.5) to Γ. The least direct gap lies at Γ. Here k is in the reciprocal axes of the conventional cell."]}, "run_times": {"relaxation_and_ground_state": ["The learned potential PET-MAD, first guess at the structure, which DFT may not use (56 atoms): 38 s on 4 vCPUs (AMD EPYC).", "r²SCAN+rVV10 single point, 2 runs (56 atoms, 18 k-points, spin-polarised): 12 to 15 s each on 16 vCPUs (AMD EPYC).", "r²SCAN+rVV10 relaxation, 5 runs (56 atoms): from 22 s (60 k-points, 2 steps) to 60 s (18 k-points, 21 steps) on 16 vCPUs (AMD EPYC), summing to 2.9 min.", "r²SCAN+rVV10 single point with band energies, 2 runs (56 atoms, 18 k-points): 16 s (bands at 29 k-points) and 29 s (bands at 77 k-points) on 16 vCPUs (AMD EPYC).", "Together these used 68 vCPU-minutes."]}}